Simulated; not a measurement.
{"formula": "Y2PS", "space_group": "P4/mmm", "property": "relaxed structure and formation energy", "method": {"name": "r²SCAN", "program": "dft", "known_error": "On compounds other than oxides and halides in our tests, it missed measured formation enthalpies by 0.06 eV per atom and volumes by 1.6% on average. Its competing phases and elements may have used any of our builds. Put on one zero, their energies agreed within 0.13 meV per atom in nine of ten, but about one magnetic run in fifty ended in another state."}, "notes": ["A learned potential took the relaxation's first steps, and DFT finished it. No distortion of lower symmetry was looked for, except any that an order of spins or orbitals brings, so the crystal may be unstable against one.", "The hull is built from a list of measured and predicted phases of these elements, in the same method. Most of those were relaxed by a learned potential and then loosely by DFT, which in a few left the potential's cell as it was.", "In our tests the cohesive energies of 22 transition metals missed by 0.4 eV per atom on average, and a compound carries its elements' errors in proportion.", "The states at the Fermi level are averaged over about 0.1 eV.", "A label such as Y1 counts that element's sites, in the structure's order.", "The formation energy is relative to hcp Y (ferromagnetic in r²SCAN, unlike the real metal; the moments lower that metal by about 40 meV per Y atom), black P (measured enthalpies usually start from red P or else from white P, which lies higher) and orthorhombic S₈."], "caution": "Some of these results are doubtful; see the notes after them.", "structure": {"cell": {"a": 3.962, "c": 5.595}, "sites": [["Y", "1a", 0, 0, 0], ["Y", "1d", 0.5, 0.5, 0.5], ["P", "1b", 0, 0, 0.5], ["S", "1c", 0.5, 0.5, 0]], "relaxed_in": "r²SCAN", "before_relaxation": {"source": "a calculated one from the Alexandria database", "space_group": "P4/mmm", "cell": {"a": 3.971, "c": 5.591}, "sites": [["Y", "1a", 0, 0, 0], ["Y", "1d", 0.5, 0.5, 0.5], ["P", "1b", 0, 0, 0.5], ["S", "1c", 0.5, 0.5, 0]]}}, "values": {"formation_energy_eV_per_atom": -2.138, "energy_above_hull_meV_per_atom": 0, "cohesive_energy_eV_per_atom": 5.78, "band_gap_eV": 0.0, "states_at_fermi_level_per_eV_per_atom": 0.29, "unenhanced_sommerfeld_coefficient_mJ_per_K2_per_mol_of_atoms": 0.67, "density_g_per_cm3": 4.55, "volume_Å3_per_atom": 21.96, "magnetic_order": "none", "dimensions_of_bonding": 3, "is_polar": false, "nearest_neighbours_Å": {"Y–P": 2.8, "Y–S": 2.8}, "neighbours": {"Y1": "2 P at 2.80 Å and 4 S at 2.80 Å [YP₂S₄ octahedron]", "Y2": "2 S at 2.80 Å and 4 P at 2.80 Å [YS₂P₄ octahedron]", "P": "6 Y at 2.80 Å", "S": "6 Y at 2.80 Å"}, "shortest_distances_of_other_pairs_Å": {"Y–Y": 3.96}, "lowest_mixture_of_other_formulas": [{"formula": "Y3PS2", "space_group": "Immm", "share_of_atoms": 0.5, "formation_energy_eV_per_atom": -2.194, "structure_is_from": "Alexandria"}, {"formula": "Y3P2S", "space_group": "Immm", "share_of_atoms": 0.5, "formation_energy_eV_per_atom": -2.08, "structure_is_from": "OQMD"}], "energy_above_that_mixture_meV_per_atom": -1}, "notes_on_the_results": {"notes": ["Through its 2 P and 4 S, Y1 shares edges with 12 Y, and corners with 6 Y (Y–P/S–Y 180°). Through its 4 P and 2 S, Y2 shares edges with 12 Y, and corners with 6 Y (Y–S/P–Y 180°).", "Another structure of this formula, one from the Materials Project in space group R-3m, lies 4 meV per atom below the crystal, which counts as a tie, and has nearly the same volume.", "No lower state came from starting with parallel spins."]}, "run_times": {"relaxation_and_ground_state": ["The learned potential PET-MAD, first guess at the structure, which DFT may not use (4 atoms): 10 s on 4 vCPUs (AMD EPYC).", "r²SCAN single point, 4 runs (4 atoms): from 5 s (392 k-points, light settings) to 8 s (392 k-points, spin-polarised, light settings) on 4 vCPUs (AMD EPYC), summing to 27 s.", "r²SCAN relaxation (4 atoms, 490 k-points, 4 steps): 8 s on 4 vCPUs (AMD EPYC).", "r²SCAN relaxation (4 atoms, 2,304 k-points, 4 steps): 10 s on 16 vCPUs (AMD EPYC).", "r²SCAN single point with band energies (4 atoms, 490 k-points, bands at 224 k-points): 8 s on 4 vCPUs (AMD EPYC).", "Together these used 6.2 vCPU-minutes."]}}